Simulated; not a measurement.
{"formula": "YTiO3", "space_group": "Pnma", "property": "the electronic and static permittivities, Born charges and optical vibrations at Γ", "method": {"name": "the dielectric response, starting from the crystal as relaxed in r²SCAN+D4", "program": "our DFT code", "run_in": "r²SCAN+U+rVV10, with HSE06's ε∞", "as_run": ["In r²SCAN+D4 the gap is under 0.3 eV, so the crystal was relaxed again in r²SCAN+U+rVV10, with a U of 1.4 eV on Ti. Its cell is then 0.9% larger, and its gap on the k-mesh is 1.17 eV."], "in_general": "Perturbation theory gives the electronic permittivity and, except in most magnets, the Born charges. Where it can't take the ground state's functional, another stands in. Harmonic vibrations give the ions' part. Against measurements, r²SCAN's electronic permittivity was typically 5% off (HSE06's 2%), at worst 31% high or 66% low, and the top frequency 3%. Across 120 crystals, r²SCAN's static permittivity was typically 4% off below 20, and 21% above. Our DFT code gives the electrons' response and force constants. A repeat uses VASP. Our own scripts take slopes where runs give only forces or Berry phases, impose symmetry and sum rules, find the modes, and apply Gonze and Lee's formulas."}, "caution": "Some of these results are doubtful; see the notes after them.", "structure": {"cell": {"a": 5.698, "b": 7.577, "c": 5.293}, "sites": [["Y", "4c", 0.0751, 0.25, 0.476], ["Ti", "4a", 0, 0, 0], ["O", "4c", 0.4567, 0.25, 0.6226], ["O", "8d", 0.1927, 0.5573, 0.6902]], "relaxed_in": "r²SCAN+D4", "starting_structure": "a measured one from the Crystallography Open Database"}, "values": {"electronic_permittivity": "4.84 (in HSE06, on the structure from r²SCAN+U+rVV10)", "static_permittivity": 18.6, "refractive_index": "2.201 (in HSE06, on the structure from r²SCAN+U+rVV10)", "birefringence": "0.076 (in HSE06, on the structure from r²SCAN+U+rVV10)", "lowest_optical_vibration_at_Γ_in_cm⁻¹": "112 (in r²SCAN+U+rVV10)", "highest_vibration_at_Γ_without_the_longitudinal_shift_in_cm⁻¹": "649 (in r²SCAN+U+rVV10)", "highest_vibration_at_Γ_with_the_longitudinal_shift_in_cm⁻¹": 702}, "notes_on_the_results": {"notes": ["In r²SCAN+D4 the gap is under 0.3 eV, so the crystal was relaxed again in r²SCAN+U+rVV10, with a U of 1.4 eV on Ti. Its cell is then 0.9% larger, and its gap on the k-mesh is 1.17 eV.", "Our DFT code calculated the vibrations at Γ and the Born charges in r²SCAN+U+rVV10, from the forces and the Berry phases with atoms moved, for the relaxed crystal, in its magnetic order. Perturbation theory here doesn't take that functional with spin, so the electronic permittivity is HSE06's, on the same structure. In our tests HSE06's electronic permittivity was 5% below the measured one in MnO, and 7 to 25% below PBEsol+U's in four oxides.", "Electronic permittivity ε∞, with the ions held: 4.95 along a, 4.63 along b and 4.96 along c, with a mean of 4.84. Well below the gap and above the vibrations, the mean gives a refractive index of 2.201, and the birefringence is 0.076.", "Born charges in e, as means over directions: Y +3.93, Ti +3.66 (principal values +3.04, +3.92 and +4.03), O1 −2.64 (principal values −3.40, −2.85 and −1.68), O2 −2.48 (principal values −3.27, −2.23 and −1.94).", "Static permittivity, with the ions free and the cell held: 16.1 along a, 21.7 along b and 18.0 along c, with a mean of 18.6. Of the 13.8 that the ions add to the mean, 2.73 comes from the vibration at 169 cm⁻¹ (kinetic energy 53% O, 30% Y and 17% Ti), 1.73 from that at 208 cm⁻¹ (43% Y, 33% O and 23% Ti) and 1.37 from that at 380 cm⁻¹ (53% Ti and 40% O). The lowest vibration that adds 0.1 or more is at 136 cm⁻¹ (73% Y and 20% Ti), and adds 0.15. The polar vibrations' mean frequency, weighted by what each adds and taken over inverse squares, is 248 cm⁻¹.", "Optical vibrations at Γ, without the longitudinal shift, run from 112 to 649 cm⁻¹, and number 57. The lowest one's kinetic energy is 76% Y and 17% O, and the highest one's 100% O. With the field that a long polar wave brings, the highest frequency in any direction is 702 cm⁻¹, and that vibration's kinetic energy is 74% O and 21% Ti.", "For comparison, the crystal was relaxed again and calculated wholly in PBEsol, with a U of 4 eV on Ti, without dispersion forces. Its volume there is 0.3% larger. That gives a mean electronic permittivity of 5.11 and a static one of 19.7, with the lowest vibration at 107 cm⁻¹."], "on_the_method": {"caveats": ["Our DFT code calculated the vibrations at Γ and the Born charges in r²SCAN+U+rVV10, from the forces and the Berry phases with atoms moved, for the relaxed crystal, in its magnetic order. Perturbation theory here doesn't take that functional with spin, so the electronic permittivity is HSE06's, on the same structure. In our tests HSE06's electronic permittivity was 5% below the measured one in MnO, and 7 to 25% below PBEsol+U's in four oxides."]}}, "run_times": {"this_calculation": ["Our DFT code, r²SCAN+U+rVV10 single point, 4 runs (20 atoms, spin-polarised): from 7 s (24 k-points, light settings) to 22 s (54 k-points) on 4 vCPUs (AMD EPYC), summing to 47 s.", "Our DFT code, r²SCAN+U+rVV10 single point (20 atoms, 180 k-points, spin-polarised): 8 s on 16 vCPUs (AMD EPYC).", "Our DFT code, r²SCAN+U+rVV10 search for the lowest filling of the orbitals, 2 runs (20 atoms, 18 k-points, spin-polarised, light settings): 12 to 41 s each on 4 vCPUs (AMD EPYC).", "Our DFT code, r²SCAN+U+rVV10 relaxation (20 atoms, 54 k-points, spin-polarised, 7 steps): 34 s on 16 vCPUs (AMD EPYC).", "Our DFT code, r²SCAN+U+rVV10 single point with band energies, 3 runs (20 atoms, 180 k-points, spin-polarised): from 9 s (bands at 15 k-points) to 14 s (bands at 10 k-points) on 16 vCPUs (AMD EPYC), summing to 37 s.", "Our DFT code, r²SCAN+U+rVV10 finite-difference Γ-point phonons with their ground state (20 atoms, 96 k-points, spin-polarised): 14 min on 16 vCPUs (AMD EPYC).", "Our DFT code, r²SCAN+U+rVV10 single point with Berry-phase polarisation, 18 runs (20 atoms, 245 k-points, spin-polarised): 70 s to 6.5 min each on 16 vCPUs, summing to 52 min.", "Our DFT code, HSE06 single point (20 atoms, 36 k-points, spin-polarised): 2.1 min on 16 vCPUs (AMD EPYC).", "Our DFT code, HSE06 DFPT permittivity and Born charges with their ground state (20 atoms, 36 k-points, 144-point k-mesh for the field's response in a reduced basis, 18-point k-mesh for the exact exchange in that response, spin-polarised): 1.8 h on 32 vCPUs (Intel Xeon).", "Our DFT code, PBEsol+U single point, 5 runs (20 atoms, spin-polarised): from 6 s (24 k-points, light settings) to 22 s (180 k-points) on 4 vCPUs (AMD EPYC), summing to 57 s.", "Our DFT code, PBEsol+U search for the lowest filling of the orbitals, 2 runs (20 atoms, 18 k-points, spin-polarised, light settings): 7 to 45 s each on 4 vCPUs (AMD EPYC).", "Our DFT code, PBEsol+U relaxation (20 atoms, 36 k-points, spin-polarised, 7 steps): 22 s on 4 vCPUs (AMD EPYC).", "Our DFT code, PBEsol+U single point with band energies, 3 runs (20 atoms, 180 k-points, spin-polarised): from 18 s (bands at 32 k-points) to 19 s (bands at 73 k-points) on 16 vCPUs (AMD EPYC), summing to 55 s.", "Our DFT code, PBEsol+U DFPT Γ-point phonons, permittivity and Born charges with their ground state (20 atoms, 72 k-points, 288-point k-mesh for the field's response in a reduced basis, spin-polarised): 6.4 min on 16 vCPUs (AMD EPYC).", "Together these used 79 vCPU-hours."]}}